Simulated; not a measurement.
{"formula": "Ca2Ni3RuSi4", "space_group": "P-4m2", "property": "electric field gradients and quadrupole couplings", "method": {"name": "r²SCAN", "program": "our DFT code", "known_error": "In our tests on 74 crystals, 83 quadrupole couplings of various elements lay typically 10% from the measured ones, and within 25% four times in five, though small ones can be far off."}, "notes": ["The gradients are for atoms at rest. Vzz is the tensor's principal value of largest size. A coupling is the size of eQVzz/h, for the isotope's tabulated quadrupole moment Q (Stone, IAEA, INDC(NDS)-0833, 2021). A site's number counts its element's sites in the structure's order."], "caution": "Some of these results are doubtful; see the notes after them.", "structure": {"cell": {"a": 3.951, "c": 9.795}, "sites": [["Ca", "2g", 0, 0.5, 0.2565], ["Ni", "1a", 0, 0, 0], ["Ni", "2g", 0, 0.5, 0.6256], ["Ru", "1b", 0.5, 0.5, 0], ["Si", "1c", 0.5, 0.5, 0.5], ["Si", "1d", 0, 0, 0.5], ["Si", "2g", 0, 0.5, 0.8701]], "relaxed_in": "r²SCAN", "starting_structure": "a calculated one from the Alexandria database"}, "values": {"sites": {"Ca": {"Vzz_1e21_V_per_m2": 0.48, "asymmetry": 0.54, "Vzz_axis": "along c", "isotope": "43Ca", "quadrupole_coupling_size_MHz": 0.472, "highest_NQR_line_MHz": 0.098}, "Ni1": {"Vzz_1e21_V_per_m2": 0.89, "asymmetry": 0.0, "isotope": "61Ni", "quadrupole_coupling_size_MHz": 3.5, "highest_NQR_line_MHz": 1.75}, "Ni2": {"Vzz_1e21_V_per_m2": -2.02, "asymmetry": 0.04, "isotope": "61Ni", "quadrupole_coupling_size_MHz": 7.93, "highest_NQR_line_MHz": 3.97}, "Ru": {"Vzz_1e21_V_per_m2": 2.79, "asymmetry": 0.0, "isotope": "101Ru", "quadrupole_coupling_size_MHz": 31.1, "highest_NQR_line_MHz": 9.32}, "Si1": {"Vzz_1e21_V_per_m2": -3.85, "asymmetry": 0.0}, "Si2": {"Vzz_1e21_V_per_m2": -3.6, "asymmetry": 0.0}, "Si3": {"Vzz_1e21_V_per_m2": 1.98, "asymmetry": 0.04}}}, "ground_state": {"method": "r²SCAN", "program": "our DFT code", "energy_above_hull_meV_per_atom": 11, "magnetic_order": "none"}, "notes_on_the_results": {"notes": ["The gradient at Ni1 and Ni2 is less sure than the known error says. In our repeats of gradients over 0.3 × 10²¹ V/m² that passed our other checks, our DFT code's and VASP's sizes differed by over a quarter at 17 of 48 sites of Ni and 12 of 44 of Ir, against 4% of all others.", "At Ni1, Ni2, Ru, Si1, Si2 and Si3, a coarser mesh of k-points may change the gradient by up to a quarter, or by 0.04 × 10²¹ V/m² where it is small."]}, "run_times": {"this_property": ["Our DFT code, r²SCAN single point with electric field gradients (10 atoms, 2,700 k-points): 31 s on 16 vCPUs (AMD EPYC).", "Our DFT code, r²SCAN single point with electric field gradients (10 atoms, 1,280 k-points): 54 s on 4 vCPUs (AMD EPYC).", "Together these used 12 vCPU-minutes."]}}